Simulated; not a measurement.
{"formula": "ScAsO3", "space_group": "R3m", "property": "relaxed structure and formation energy", "method": {"name": "r²SCAN", "program": "our DFT code", "known_error": "On oxides and halides in our tests, it missed measured formation enthalpies by 0.07 eV per atom and volumes by 1% on average. Its competing phases and elements may have used one too. Put on one zero, their energies agreed within 0.13 meV per atom in nine of ten, but about one magnetic run in fifty ended in another state."}, "notes": ["A learned potential took the relaxation's first steps, and DFT finished it. No distortion of lower symmetry was looked for, except any that an order of spins or orbitals brings, so the crystal may be unstable against one.", "The hull is built from a list of measured and predicted phases of these elements, in the same method. Most of those were relaxed by a learned potential and then loosely by DFT, which in a few left the potential's cell as it was.", "In our tests the cohesive energies of 22 transition metals missed by 0.4 eV per atom on average, and a compound carries its elements' errors in proportion.", "The formation energy is relative to hcp Sc (ferromagnetic in r²SCAN, unlike the real metal; the moments lower that metal by about 40 meV per Sc atom), black As (not its usual form) and O₂ molecules.", "The gap in r²SCAN is typically 20 to 30% too narrow, by our tests."], "values": {"formation_energy_eV_per_atom": -2.534, "energy_above_hull_meV_per_atom": 29, "cohesive_energy_eV_per_atom": 5.62, "band_gap_eV": 4.64, "gap_is_direct": false, "least_direct_gap_eV": 4.88, "density_g_per_cm3": 3.84, "volume_Å3_per_atom": 14.53, "magnetic_order": "none", "dimensions_of_bonding": 3, "is_polar": true, "nearest_neighbours_Å": {"As–O": 1.81, "Sc–O": 2.02}, "neighbours": {"Sc": "6 O (3 at 2.02 and 3 at 2.26 Å) [ScO₆ octahedron, uneven bonds, angles 69 to 104°]", "As": "3 O at 1.81 Å [AsO₃ trigonal pyramid]", "O": "1 As at 1.81 Å and 2 Sc at 2.02 and 2.26 Å"}, "lowest_mixture_of_other_formulas": [{"formula": "Sc3As5O12", "space_group": "P1", "share_of_atoms": 0.8, "formation_energy_eV_per_atom": -2.239, "structure_is_by_analogy": true}, {"formula": "Sc2O3", "space_group": "Ia-3", "share_of_atoms": 0.2, "formation_energy_eV_per_atom": -3.857, "structure_is_from": "the Materials Project"}], "energy_above_that_mixture_meV_per_atom": 29}, "structure": {"cell": {"a": 5.748, "c": 7.619}, "sites": [["Sc", "3a", 0, 0, 0], ["As", "3a", 0, 0, 0.3626], ["O", "9b", 0.1857, 0.8143, 0.8915]], "relaxed_in": "r²SCAN", "before_relaxation": {"source": "a calculated one, made by putting other elements into a structure from the Materials Project or the Crystallography Open Database and relaxing it with the learned potential PET-OMat", "space_group": "R3m", "cell": {"a": 5.79, "c": 7.763}, "sites": [["Sc", "3a", 0, 0, 0], ["As", "3a", 0, 0, 0.3609], ["O", "9b", 0.1844, 0.8156, 0.8893]]}}, "notes_on_the_results": {"notes": ["Through its 6 O, Sc shares a face with 1 As, and corners with 6 Sc (Sc–O–Sc 155°) and 3 As. Through its 3 O, As shares a face with 1 Sc, and corners with 3 Sc.", "An estimate puts this formula's other structure higher. It rests on a stored DFT result in VASP's r²SCAN, shifted by a fit to the scale of our DFT code's r²SCAN. Only the shift depends on a structure that a learned potential relaxed. The nearest is in space group C2/c, and is estimated to lie about 5 meV per atom higher.", "The relaxed crystal is itself among the listed phases, one from Alexandria.", "No moments survive from a start with parallel spins.", "The band gap is indirect, from the zone-boundary point k = (0, 0, 1.5) to the zone-boundary point k = (0.5, 0, 0.5). The least direct gap lies at the zone-boundary point k = (0.5, 0, 0.5). Here k is in the reciprocal axes of the conventional cell."]}, "run_times": {"relaxation_and_ground_state": ["Our DFT code, r²SCAN single point, 2 runs (5 atoms): 9 s (112 k-points, spin-polarised) and 10 s (9×9×9 k-mesh) on 4 vCPUs (Intel Xeon).", "Our DFT code, r²SCAN relaxation (5 atoms, 112 k-points, 5 steps): 11 s on 4 vCPUs (Intel Xeon Platinum 8259CL).", "Our DFT code, r²SCAN single point with band energies, 3 runs (5 atoms, 112 k-points): from 5 s (bands at 27 k-points) to 8 s (bands at 102 k-points) on 4 vCPUs (AMD EPYC), summing to 18 s.", "Together these used 3.2 vCPU-minutes."]}}